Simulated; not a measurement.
{"formula": "Ba2EuO4", "space_group": "I4/mmm", "property": "orbital make-up of the electronic states", "method": {"name": "r²SCAN, with Löwdin's projections of the states", "program": "our DFT code", "known_error": "In our tests on 61 crystals, our DFT code and VASP agreed within 0.05 eV on a centre and 1 point on a share nine times in ten, but another choice of orbitals often changes a share by 10 to 60% of itself, and typically moves a centre by 0.1 eV, or by 0.3 for an early metal's d and 0.7 for a metal's p."}, "notes": ["Our DFT code projects the states on free atoms' orbitals, made orthogonal by Löwdin's method, and our own script averages over energy, so counts and shares are approximate.", "A shell's centre is the mean energy of the middle 80% of its filled states, over all its element's atoms, and its marks are the means around their 10% and 90% points. Its count includes its share of the bonds, so a formally empty shell has one too.", "What a shell has below the lowest energy that is counted, as in the 2s bands of N, O and F, is left out, so its count can be short.", "Energies are from the Fermi level, and states are counted down to −12 eV, or −17 for Ba 5p. A shell may have gaps between its marks, so its centre is a mean and needn't be a level. Weight in a distant band can pull a mark far out, and the centre too.", "Densities of states are of both spins, and are converged to about 5%, except beside narrow peaks and in dips. Those at the Fermi level are averaged over about 0.1 eV, so beside a steep edge they take in its tail.", "The rest of the states lies in shells that aren't named, such as most elements' outer s, or in no orbital, as between the atoms. Most metals' empty p shells aren't projected on, so their neighbours' counts and shares take in part of that weight.", "The empty d shell of Ba is projected on for the shares, and not for the counts.", "The d shells of Ba and Eu are wide enough to take in part of the neighbours' states, so their weight in the filled states and at the Fermi level can be too high.", "These states are calculated without spin–orbit coupling, which would split Ba 5p and Eu 4f.", "The remaining notes are on the crystal's structure and ground state.", "r²SCAN puts Eu's filled 4f levels too high, which narrows the gap of a compound of divalent Eu or closes it, and its volume can be 5% too small. It also binds trivalent Eu too weakly, by about 0.6 eV for each Eu atom beyond its usual error, in our test against measurement.", "Without a U, r²SCAN can turn an insulating oxide or halide with moments into a metal.", "r²SCAN can choose the wrong magnetic order in a metal."], "caution": "The crystal's structure or ground state is in some doubt; see the notes after the results.", "values": {"filled_shells": {"Ba 5p": {"electrons_per_atom": 5.9, "centre_eV": -11.39, "lower_mark_eV": -11.6, "upper_mark_eV": -10.9}, "Eu 5d": {"electrons_per_atom": 1.5, "centre_eV": -2.66, "lower_mark_eV": -6.8, "upper_mark_eV": -1.6}, "Eu 4f": {"electrons_per_atom": 6.2, "centre_eV": -1.08, "lower_mark_eV": -2.1, "upper_mark_eV": -0.4}, "O 2p": {"electrons_per_atom": 5.0, "centre_eV": -1.76, "lower_mark_eV": -2.9, "upper_mark_eV": -0.9}}, "states_at_the_fermi_level_per_eV_per_atom": 0.15, "mean_states_per_eV_per_atom_in_ranges_from_the_fermi_level": {"−1.5 to 0 eV": 1.27, "−0.3 to 0 eV": 0.27, "0 to 0.3 eV": 0.13, "0 to 1.5 eV": 0.19}, "shares_at_the_fermi_level_percent": {"Eu 4f": 65, "O 2p": 28, "Eu 5d": 2, "the rest": 4}, "states_at_the_fermi_level_per_eV_per_atom_of_its_element": {"Ba 5d": 0.002, "Eu 5d": 0.019, "Eu 4f": 0.7, "O 2p": 0.076}}, "structure": {"cell": {"a": 4.389, "c": 13.392}, "sites": [["Ba", "4e", 0, 0, 0.3548], ["Eu", "2a", 0, 0, 0], ["O", "4c", 0, 0.5, 0], ["O", "4e", 0, 0, 0.1658]], "relaxed_in": "r²SCAN", "starting_structure": "a calculated one from the Alexandria database"}, "ground_state": {"method": "r²SCAN", "program": "our DFT code", "energy_above_hull_meV_per_atom": 16, "magnetic_order": "ferromagnetic", "kind_of_order_is_decided_in_this_method": false}, "notes_on_the_results": {"notes": ["Within 1.5 eV of the Fermi level the density of states, per eV and atom and averaged over about 0.1 eV, is highest (2.34) at −1.00 eV. It stays above half of that from −2.48 to −0.63 eV, which reaches beyond those 1.5 eV. Within 1.5 eV of the Fermi level it is lowest (0.000) at the upper end of that range.", "The remaining notes are on the crystal's structure and ground state.", "Its Eu has a moment of about 6 μB, which marks it as trivalent, or nearly so. The real trivalent ion has no moment in its ground state, since its orbital moment, which is left out here, cancels its spin. r²SCAN also puts its one empty majority-spin 4f level at or just above the Fermi level, which closes any real gap or makes it far too narrow.", "The magnetic order is undecided, since the lowest states are too close to rank with confidence."]}, "run_times": {"this_property": ["Our DFT code, r²SCAN single point with density of states, 2 runs (7 atoms, 9×9×9 k-mesh, 16×16×16 k-mesh for the density of states, spin-polarised): 46 to 61 s each on 16 vCPUs (Intel Xeon).", "Of these, the runs added for the analysis of the shells (methods run: r²SCAN) used 16 vCPU-minutes.", "Of these, the runs added for the analysis of the Fermi level (methods run: r²SCAN) used 12 vCPU-minutes.", "A calculation may also rest on runs that weren't added for it."]}}